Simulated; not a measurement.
{"formula": "Co2SiO4", "space_group": "Pnma", "property": "relaxed structure and ground state", "method": {"name": "PBE", "program": "dft", "in_general": "The crystal is relaxed with density functional theory in a plane-wave PAW code, using PBE, a GGA functional, with spin. DFT starts from a learned potential's guess (PET-MAD or PET-OMat) where that lies near the starting structure, and from the starting structure too where the guess goes far. A few collinear magnetic orders are tried wherever a moment survives, and the relaxation keeps the starting symmetry unless such an order lowers it. All this is at 0 K, for perfectly ordered crystals, without zero-point energy, spin–orbit coupling, a Hubbard U or long-range dispersion forces."}, "values": {"volume_Å3_per_atom": 10.59, "density_g_per_cm3": 4.7, "formation_energy_eV_per_atom": -1.501, "band_gap_eV": 0.16, "least_direct_gap_eV": 0.22, "magnetic_order": "antiferromagnetic", "net_spin_moment_μB_per_formula_unit": 0.0, "largest_atomic_spin_moment_μB": 2.45}, "structure": {"cell": {"a": 10.194, "b": 5.993, "c": 4.853}, "sites": [["Co", "4a", 0, 0, 0], ["Co", "4c", 0.2288, 0.25, 0.4958], ["Si", "4c", 0.407, 0.25, 0.9262], ["O", "4c", 0.0578, 0.25, 0.7122], ["O", "4c", 0.4071, 0.25, 0.2652], ["O", "8d", 0.1621, 0.53, 0.2785]], "relaxed_in": "PBE", "starting_structure": "a measured one from the Crystallography Open Database", "before_relaxation": {"space_group": "Pnma", "cell": {"a": 10.3, "b": 6.003, "c": 4.782}, "sites": [["Co", "4a", 0, 0, 0], ["Co", "4c", 0.2235, 0.25, 0.4914], ["Si", "4c", 0.4051, 0.25, 0.9282], ["O", "4c", 0.0513, 0.25, 0.7156], ["O", "4c", 0.408, 0.25, 0.2671], ["O", "8d", 0.1642, 0.5336, 0.2817]]}}, "measured": ["Measured at 300 K: a = 10.300 Å, b = 6.003 Å and c = 4.782 Å (Sazonov et al., Acta Crystallographica B, 2008; COD 2104226). The relaxed volume is 0.3% larger. In the measured cell, the relaxed fractional coordinates put every atom within 0.07 Å of its measured place."], "notes_on_the_results": {"notes": ["Relaxed Co₂SiO₄: space group Pnma, 28 atoms in the primitive cell, 10.59 Å³ per atom, 4.70 g/cm³", "Neighbours: Co1 has 6 O (2 at 2.11, 2 at 2.13 and 2 at 2.14 Å) [CoO₆ octahedron, angles 75 to 105°]. Co2 has 6 O at 2.04 to 2.20 Å [CoO₆ octahedron, angles 74 to 106°]. Si has 4 O (1 at 1.65, 2 at 1.66 and 1 at 1.68 Å) [SiO₄ tetrahedron, angles 102 to 116°]. O1 has 1 Si at 1.68 Å and 3 Co (1 at 2.04 and 2 at 2.13 Å). O2 has 1 Si at 1.65 Å and 3 Co (2 at 2.11 and 1 at 2.13 Å). O3 has 1 Si at 1.66 Å and 3 Co (1 at 2.10, 1 at 2.14 and 1 at 2.20 Å). The shortest Co–Si distance is 2.72 Å, Co–Co 3.00 Å and Si–Si 3.62 Å.", "Formation energy: −1.501 eV per atom, from ferromagnetic hcp Co (space group P6_3/mmc), Si (space group Fd-3m) and O₂ molecules.", "Magnetism: antiferromagnetic, with no net moment. Spins are parallel out to 3.14 Å, and opposed in all of the Co1–Co2 pairs at 3.67 Å and in all at 3.70 Å. The spins form alternating (001) layers, 2.4 Å apart. The moments within atomic spheres, whose radii are about 0.4 of each atom's shortest bond and so grow with it, are Co1 ±2.43, Co2 ±2.45, O1 ±0.04, O2 ±0.13, O3 ±0.05 μB.", "This is the lowest state found from 39 collinear starts. On the structure relaxed from parallel spins, rougher runs with fewer k-points give the states these energies in meV per Co, by the share of pairs that are opposed: this order (none of Co1–Co1 at 2.99 Å, none of Co1–Co2 at 3.15 Å and all at 3.69 Å), −25; none of Co1–Co1 at 2.99 Å, half of Co1–Co2 at 3.15 Å and none at 3.69 Å, −20; half of Co1–Co1 at 2.99 Å, 1/4 of Co1–Co2 at 3.15 Å and 3/4 at 3.69 Å, −17.6; all of Co1–Co1 at 2.99 Å, half of Co1–Co2 at 3.15 Å and half at 3.69 Å, −4.9; parallel, 0. With each relaxed and with the full k-points, this state lies 28 meV per Co below parallel spins. The list leaves out further states, from −12.2 up.", "Band gap (PBE): 0.16 eV, indirect, from a point near k = (0.5, 0.29, 0) to a point near k = (0.5, 0.32, 0.5). The least direct gap is 0.22 eV, at a point near k = (0.5, 0.28, 0). Here k is in the reciprocal axes of the conventional cell."]}, "run_times": {"this_calculation": ["The learned potential PET-OMat, first guess at the structure, which DFT may not use (28 atoms): 12 s on 4 vCPUs (Intel Xeon).", "PBE single point, 22 runs (28 atoms): from 13 s (48 k-points, light settings) to 4.8 min (48 k-points, spin-polarised, light settings) on 4 vCPUs, summing to 49 min.", "PBE single point, 27 runs (spin-polarised): from 19 s (56 atoms, 24 k-points, light settings) to 3.0 min (28 atoms, 48 k-points, light settings) on 16 vCPUs, summing to 30 min.", "PBE relaxation, 6 runs (spin-polarised): from 2.2 min (28 atoms, 72 k-points, 6 steps) to 15 min (28 atoms, 72 k-points, 10 steps) on 16 vCPUs, summing to 45 min.", "PBE relaxation, with its SCF unconverged (28 atoms, 72 k-points, spin-polarised, 3 steps): 4.8 min on 16 vCPUs (AMD EPYC).", "PBE single point with band energies, 2 runs (28 atoms, 128 k-points, spin-polarised): 55 s (bands at 151 k-points) and 69 s (bands at 25 k-points) on 16 vCPUs.", "Together these used 25 vCPU-hours."]}}